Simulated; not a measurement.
{"formula": "K3ThU2O9", "space_group": "P3m1", "property": "orbital make-up of the electronic states", "method": {"name": "r²SCAN+U (U = 1 eV on uranium), with Löwdin's projections of the states", "program": "dft", "known_error": "We haven't tested it with a U on an f shell, and without a U another choice of orbitals often changes a share by 10 to 60% of itself, and typically moves a centre by 0.1 eV, or by 0.3 for an early metal's d and 0.7 for a metal's p."}, "notes": ["The DFT code projects the states on free atoms' orbitals, made orthogonal by Löwdin's method, and our own script averages over energy, so counts and shares are approximate.", "A shell's centre is the mean energy of the middle 80% of its filled states, over all its element's atoms, and its marks are the means around their 10% and 90% points. Its count includes its share of the bonds, so a formally empty shell has one too.", "What a shell has below the lowest energy that is counted, as in the 2s bands of N, O and F, is left out, so its count can be short.", "Energies are from the valence-band top, and states are counted down to −12 eV, or −17 for K 3p. A shell may have gaps between its marks, so its centre is a mean and needn't be a level. Weight in a distant band can pull a mark far out, and the centre too.", "The U lowers the filled states of the shell that it acts on and raises the empty ones, so these figures depend on its size.", "In reality the 5f states of U are much changed by spin–orbit coupling and by correlation, which are left out, so their figures are only a rough guide.", "The shares of the highest filled and the lowest empty state are means over any states that are degenerate with them. Those within 0.3 eV can differ, since a flatter band nearby can outweigh that state.", "In reality the 5f states of Th and U are much changed by spin–orbit coupling and by correlation, which are left out, so their figures are only a rough guide.", "Most metals' empty p shells aren't projected on, so their neighbours' counts and shares take in part of that weight.", "The d shells of Th and U are wide enough to take in part of the neighbours' states, so their weight in the filled states can be too high.", "The f shell of Th is empty in the free atom, so its count is mixed in from other states, and its weight in the filled states depends much on the projection.", "These states are calculated without spin–orbit coupling, which would split Th 5f and Th 6d.", "The remaining notes are on the crystal's structure and ground state.", "The ground state's moments on uranium are the spins alone, without the orbital moments that spin–orbit coupling brings. The real moments on uranium, and their order, may be quite different, or they may vanish.", "In our tests on UO₂, CeO₂ and CeF₃, the gap in r²SCAN+U was about 1 to 3 eV too narrow (against the measured gaps in Chen and Kaltsoyannis, J. Phys. Chem. C 126, 11426, 2022; Lukens et al., Chemical Science, 2023; and Itoh et al., Journal of Luminescence, 2009).", "With spin–orbit coupling a gap in r²SCAN+U is usually too narrow, so it needn't be nearer the real one than the gap without.", "r²SCAN+U can choose the wrong magnetic order, or give one to a crystal that really has none.", "With a U, an order of the f orbitals can distort a crystal far more than it really does."], "caution": "The crystal's structure or ground state is in some doubt; see the notes after the results.", "structure": {"cell": {"a": 6.169, "c": 7.564}, "sites": [["K", "1a", 0, 0, 0], ["K", "1b", "1/3", "2/3", 0.3276], ["K", "1c", "2/3", "1/3", 0.6637], ["Th", "1a", 0, 0, 0.4963], ["U", "1b", "1/3", "2/3", 0.8355], ["U", "1c", "2/3", "1/3", 0.1613], ["O", "3d", 0.1756, 0.8244, 0.678], ["O", "3d", 0.4961, 0.5039, 0.9941], ["O", "3d", 0.8273, 0.1727, 0.3217]], "relaxed_in": "r²SCAN+U (U = 1 eV on uranium)", "starting_structure": "a calculated one from the Alexandria database"}, "values": {"filled_shells": {"K 3p": {"electrons_per_atom": 6.0, "centre_eV": -13.15, "lower_mark_eV": -13.2, "upper_mark_eV": -13.1}, "Th 6d": {"electrons_per_atom": 1.4, "centre_eV": -3.51, "lower_mark_eV": -4.7, "upper_mark_eV": -2.2}, "Th 5f": {"electrons_per_atom": 0.7, "centre_eV": -2.44, "lower_mark_eV": -3.7, "upper_mark_eV": -1.5}, "U 6d": {"electrons_per_atom": 1.7, "centre_eV": -3.92, "lower_mark_eV": -4.7, "upper_mark_eV": -2.9}, "U 5f": {"electrons_per_atom": 2.5, "centre_eV": -2.25, "lower_mark_eV": -3.6, "upper_mark_eV": 0.0}, "O 2p": {"electrons_per_atom": 4.7, "centre_eV": -2.82, "lower_mark_eV": -4.3, "upper_mark_eV": -1.6}}, "shares_within_0.3_eV_of_the_valence_band_top_percent": {"U 5f": 100}, "shares_within_0.3_eV_of_the_conduction_band_bottom_percent": {"U 5f": 100}, "shares_of_the_highest_filled_state_percent": {"U 5f": 100}, "shares_of_the_lowest_empty_state_percent": {"U 5f": 100}, "other_spins_edge_below_the_valence_band_top_eV": 0.96, "other_spins_edge_above_the_conduction_band_bottom_eV": 0.03, "top_and_bottom_have_opposite_spins": true}, "ground_state": {"method": "r²SCAN+U", "program": "dft", "energy_above_hull_meV_per_atom": 52, "magnetic_order": "ferromagnetic", "kind_of_order_is_decided_in_this_method": false}, "notes_on_the_results": {"notes": ["The highest energy at which K 3p holds most of the states is −13.04 eV, and the next band begins 7.85 eV above that.", "The remaining notes are on the crystal's structure and ground state.", "The crystal's structure is within 0.1 Å of space group P-3m1.", "The crystal's relaxation began in space group P-3m1 with 15 atoms in the primitive cell, and didn't keep that symmetry.", "The magnetic order is undecided, since the lowest states are too close to rank with confidence.", "The electrons with a U may settle in several states, and this is the lowest that a search found in this cell."]}, "run_times": {"this_property": ["r²SCAN+U single point with density of states (15 atoms, 100 k-points, 968-point k-mesh for the density of states, spin-polarised): 2.0 min on 16 vCPUs (Intel Xeon)."]}}